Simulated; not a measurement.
{"formula": "C8H6CuN8", "space_group": "C2/c", "property": "effective masses", "method": {"name": "r²SCAN+rVV10 without spin–orbit coupling or phonons, as the bare bands' conductivity masses, averaged over each edge's carriers at 300 K", "program": "The DFT code and BoltzTraP2 26.3.1"}, "notes": ["A carrier's mass is the harmonic mean over directions.", "The distance to the next band is the least at one k-point, among the states within 0.1 eV of the edge.", "A density-of-states mass is that of one band with both spins which would hold as many carriers.", "The moments are held in their order, which a real crystal may have lost at 300 K. Another order, even of nearly the same energy, can halve or double a heavy mass.", "Values are capped at 50 mₑ. A heavier mass is only rough, and the interpolation's noise can make it far too light.", "Coordinates of k are in the reciprocal axes of the conventional cell.", "The remaining notes are on the crystal's structure and ground state.", "Without a U, the gap in r²SCAN+rVV10 of a compound with moments on an open d shell can be several times too narrow.", "r²SCAN+rVV10 can choose the wrong magnetic order, or give one to a crystal that really has none."], "caution": "Some of these results are doubtful; see the notes after them.", "structure": {"cell": {"a": 12.884, "b": 7.354, "c": 11.743, "beta": 86.58}, "sites": [["Cu", "4a", 0, 0, 0], ["C", "8f", 0.138, 0.2672, 0.3524], ["C", "8f", 0.1615, 0.4603, 0.1876], ["C", "8f", 0.1959, 0.3984, 0.2916], ["C", "8f", 0.2127, 0.0357, 0.6645], ["N", "8f", 0.0534, 0.2255, 0.9191], ["N", "8f", 0.091, 0.1543, 0.401], ["N", "8f", 0.131, 0.5101, 0.1017], ["N", "8f", 0.1363, -0.018, 0.6289], ["H", "8f", 0.0071, 0.3116, 0.5936], ["H", "8f", 0.1035, 0.2936, -0.0322], ["H", "8f", 0.0903, 0.195, 0.8426]], "relaxed_in": "r²SCAN+rVV10", "starting_structure": "a calculated one from the Materials Cloud three-dimensional crystals database, as copied in the data set Massive Atomic Diversity"}, "values": {"electron_mass_mₑ": "over 50", "electron_masses_by_direction_mₑ": {"along b": 29, "at 7° from the normal to the bc plane": "over 50", "at 7° from c": "over 50"}, "electron_density_of_states_mass_mₑ": 15, "effective_density_of_conduction_states_at_300_K_per_cm3": 1.5e+21, "conduction_bottom_at": "zone-boundary point k = (0.5, 0.5, 0.5)", "distance_to_the_next_conduction_band_of_its_spin_eV": 0.0, "distance_to_the_conduction_bottom_of_the_other_spin_eV": 1.95, "hole_mass_mₑ": 8.3, "hole_masses_by_direction_mₑ": {"along b": 4.0, "at 12° from a": 14, "at 12° from the normal to the ab plane": 25}, "hole_density_of_states_mass_mₑ": 6.3, "effective_density_of_valence_states_at_300_K_per_cm3": 3.9e+20, "valence_top_at": "zone-boundary point k = (1, 0, 0)", "distance_to_the_next_valence_band_of_its_spin_eV": 0.0, "distance_to_the_valence_top_of_the_other_spin_eV": 0.04}, "ground_state": {"method": "r²SCAN+rVV10", "program": "dft", "energy_above_hull_meV_per_atom": 328, "magnetic_order": "ferromagnetic", "kind_of_order_is_decided_in_this_method": false}, "notes_on_the_results": {"notes": ["Electrons, whose edge lies at the zone-boundary point k = (0.5, 0.5, 0.5): 28.9 mₑ along b, 90 at 7° from the normal to the bc plane and 540 at 7° from c, with a harmonic mean of 63. Their density-of-states mass, that of one band with both spins which would hold as many carriers as all their valleys do, is 15.1 mₑ. At the edge's own wavevector, the next band of its spin lies 0.02 eV higher. Among the states within 0.1 eV of the edge, that vertical distance falls to zero. The other spin's edge lies about 1.95 eV higher.", "HSE06 puts the valence top at zone-boundary point k = (0.5, 0.5, 0.5), so the holes' masses may differ from these.", "The gap of these bands, 1.85 eV, is well under HSE06's, 3.71, but HSE06 can overstate the gaps of such compounds, so either may be the nearer.", "The remaining notes are on the crystal's structure and ground state.", "The crystal's relaxation moved far from the starting structure.", "The magnetic order is undecided, since the lowest states are too close to rank with confidence."], "on_the_method": {"known_error": "We have no test on magnets or on bands as narrow as its electrons' and holes', whose masses depend strongly on the functional, and whose real carriers often hop as small polarons."}}, "run_times": {"this_property": ["r²SCAN+rVV10 single point with band energies, 5 runs (46 atoms, 75 k-points, spin-polarised): from 27 s (bands at 14 k-points) to 96 s (bands at 320 k-points) on 16 vCPUs (AMD EPYC), summing to 5.1 min.", "BoltzTraP2, band interpolation and Boltzmann transport (46 atoms, 14 bands, 229 irreducible k-points): 4 s on 4 vCPUs (AMD EPYC).", "Together these used 82 vCPU-minutes."]}}